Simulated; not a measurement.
{"formula": "PdPt2Au", "space_group": "R-3m", "property": "Mössbauer parameters", "of": {"nucleus": "197Au"}, "method": {"name": "r²SCAN", "program": "dft", "known_error": "Those of linear gold(I) were 11 to 38% too small, and those of square-planar gold(III) up to 1.9 mm/s off, most of all where the measured one is near zero. These runs use the DFT code's usual PAW data, as the ground state did."}, "notes": ["The hyperfine field rests on the calculated magnetic order, leaves out its orbital and dipolar parts, which can be as large, and isn't given as a value. It has hardly been tested at this nucleus, and may be several times off.", "Spin–orbit coupling is left out, which can move the gradients at and beside Pt and Au. In our tests it moved some heavy elements' by next to nothing, and Bi's in Bi₂Se₃ by over half.", "The gradients are those of the magnetic state, whose order, uneven filling of the orbitals or slight distortion can give a site a gradient or an asymmetry that the structure's symmetry forbids."], "caution": "The crystal's structure or ground state is in some doubt; see the notes after the results.", "structure": {"cell": {"a": 2.792, "c": 27.94}, "sites": [["Pd", "3a", 0, 0, 0], ["Pt", "6c", 0, 0, 0.2523], ["Au", "3b", 0, 0, 0.5]], "relaxed_in": "r²SCAN", "starting_structure": "a calculated one from the Alexandria database"}, "values": {"sites": {"Au": {"isomer_shift_mm_per_s": null, "quadrupole_splitting_mm_per_s": -0.02, "Vzz_1e21_V_per_m2": -0.148, "asymmetry": 0, "Vzz_axis": "along c", "contact_hyperfine_field_T": null}}}, "ground_state": {"method": "r²SCAN", "program": "dft", "energy_above_hull_meV_per_atom": 59, "magnetic_order": "ferromagnetic", "kind_of_order_is_decided_in_this_method": false}, "notes_on_the_results": {"notes": ["The parameters are for atoms at rest. Velocities are for the γ ray of 77.3 keV. The splitting has the sign of eQVzz, for the ground level's tabulated quadrupole moment Q of +547 mb (Stone, IAEA, INDC(NDS)-0833, 2021).", "At Au the isomer shift comes out as −0.72 mm/s.", "At Au the calculation gives a contact hyperfine field of −14.2 T, counted as positive along the crystal's net spin moment.", "By Löwdin's projections in the DFT code, Au's d orbitals hold 9.73 electrons, and dxy + dx²−y² − (dxz + dyz)/2 − dz² is +0.02, with z along the axis of Vzz. These counts move charge from anions to cations, so they compare only between sites with like neighbours, and to about 0.03 electron. A positive imbalance makes Vzz more positive, but uneven p orbitals, which aren't counted, often outweigh it.", "The isomer shift is against a source in Pt, from the density at the nucleus by a straight line that is fitted to the measured shifts of 12 sites. It misses those by nearly a fifth of their range, so the shift isn't given as a value.", "The remaining notes are on the crystal's structure and ground state.", "The magnetic order is undecided, since the lowest states are too close to rank with confidence. DFT often gives a metal weak moments that the real one lacks, so this one's may not be real.", "Spin–orbit coupling takes the ground state's largest spin moment from 0.41 to 0.21 μB."]}, "run_times": {"this_property": ["r²SCAN single point with electric field gradients (4 atoms, 16,000 k-points, spin-polarised): 52 s on 16 vCPUs (Intel Xeon).", "r²SCAN single point with electric field gradients on a coarser k-mesh as a check (4 atoms, 6,912 k-points, spin-polarised): 88 s on 16 vCPUs (Intel Xeon).", "r²SCAN single point (4 atoms, 3,456 k-points, spin-polarised): 27 s on 16 vCPUs (Intel Xeon).", "Together these used 45 vCPU-minutes."]}}